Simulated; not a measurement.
{"formula": "Ba2V2Te2O11", "space_group": "P2_1/m", "property": "the gap in a hybrid whose share of exact exchange follows the crystal's screening", "method": {"name": "a dielectric-dependent hybrid, starting from the crystal as relaxed in r²SCAN", "program": "dft", "run_in": "DD-r²SCANH with spin–orbit coupling", "in_general": "DD-r²SCANH is r²SCAN with a share 1/ε∞ of exact exchange at every range. Elements beyond Ni bring spin–orbit coupling, except beside some lanthanides. Zero-point motion, narrowing wide gaps by up to 1 eV, is omitted. Allowing for both, over 39 solids (Riemelmoser et al., 2026, Nat. Commun. 17, 8323) its mean error was 0.1 eV for gaps under 4.5 eV and 0.4 above. HSE06 rivals it only below 2 eV. The DFT code gives the permittivity and the levels, and our own scripts find the band edges among them.", "caveats": ["This hybrid has no fitted number, but its authors chose r²SCAN as its base by agreement with measured band gaps, and this crystal may have been among those compared."]}, "notes": ["The DFT code calculated the crystal as relaxed in r²SCAN, with no atom moved, in the dielectric-dependent hybrid DD-r²SCANH, which here is r²SCAN with 26.7% exact exchange at every range."], "structure": {"cell": {"a": 7.525, "b": 7.684, "c": 9.629, "beta": 93.81}, "sites": [["Ba", "2e", 0.1313, 0.25, 0.3556], ["Ba", "2e", 0.8662, 0.25, 0.9275], ["V", "2e", 0.3887, 0.25, 0.0754], ["V", "2e", 0.6854, 0.25, 0.5131], ["Te", "4f", 0.289, 0.0359, 0.7382], ["O", "2e", 0.1959, 0.25, 0.6464], ["O", "2e", 0.3385, 0.25, 0.8896], ["O", "2e", 0.4846, 0.25, 0.4346], ["O", "2e", 0.6145, 0.25, 0.1175], ["O", "2e", 0.6787, 0.25, 0.6832], ["O", "4f", 0.082, 0.5195, 0.8195], ["O", "4f", 0.1949, 0.5676, 0.5507], ["O", "4f", 0.2957, 0.0751, 0.1422]], "relaxed_in": "r²SCAN", "starting_structure": "a measured one from the Crystallography Open Database"}, "values": {"band_gap_by_DD-r²SCANH_in_eV": 5.68, "excess_of_the_least_direct_gap_over_the_band_gap_by_DD-r²SCANH_in_eV": 0.03, "electronic_permittivity_by_r²SCAN": 3.74}, "notes_on_the_results": {"notes": ["That share is the inverse of the electronic permittivity, which by perturbation theory in r²SCAN is 3.74, the mean of the principal values 3.40, 3.91 and 3.93.", "Band gap in DD-r²SCANH, with spin–orbit coupling: 5.68 eV, indirect, from the zone-boundary point k = (0.5, 0, 0) to the zone-boundary point k = (0.5, 0, −0.5). The least direct gap is 5.72 eV, at the zone-boundary point k = (0.5, 0, −0.5). Without the coupling the band gap is 5.70 eV. The change that the coupling makes was found on a coarser k-mesh. Here k is in the reciprocal axes of the conventional cell."]}, "run_times": {"this_calculation": ["r²SCAN DFPT permittivity and Born charges with their ground state (34 atoms, 3×3×3 k-mesh, further k-points of its own for the field's response): 19 s on 16 vCPUs (AMD EPYC).", "r²SCAN-based global hybrid single point with band energies, 2 runs (34 atoms): 3.3 min (12 k-points, bands at 6 k-points) and 3.4 min (8 k-points, bands at 4 k-points) on 16 vCPUs (AMD EPYC).", "r²SCAN+SOC single point with band energies (34 atoms, 12 k-points, with a search for the band edges over many further k-points): 33 s on 16 vCPUs (AMD EPYC).", "r²SCAN-based global hybrid+SOC single point with band energies (34 atoms, 8 k-points, bands at 1 k-point): 23 min on 8 vCPUs (AMD EPYC).", "Together these used 5.0 vCPU-hours."]}}